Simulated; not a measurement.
{"formula": "Ac4SeS5", "space_group": "Immm", "property": "effective masses", "method": {"name": "r²SCAN+rVV10 without spin–orbit coupling or phonons, as the bare bands' conductivity masses, averaged over each edge's carriers at 300 K", "program": "The DFT code and BoltzTraP2 26.3.1", "known_error": "In our tests against HSE06 with spin–orbit coupling, r²SCAN's mean masses were 8% off for the electrons of 12 semiconductors and 13% off for the holes of nine, which were mostly too light."}, "notes": ["A carrier's mass is the harmonic mean over directions.", "The distance to the next band is the least at one k-point, among the states within 0.1 eV of the edge.", "Spin–orbit coupling on its heavy atoms can change the masses markedly.", "Coordinates of k are in the reciprocal axes of the conventional cell.", "The remaining notes are on the crystal's structure and ground state.", "The gap in r²SCAN+rVV10 is typically 20 to 30% too narrow, by our tests."], "values": {"electron_mass_mₑ": 0.49, "electron_masses_by_direction_mₑ": {"along a": 0.31, "along b": 0.34, "along c": 47}, "electron_density_of_states_mass_mₑ": 1.1, "effective_density_of_conduction_states_at_300_K_per_cm3": 2.7e+19, "conduction_bottom_at": "zone-boundary point k = (0, 0, 1)", "distance_to_the_next_conduction_band_eV": 2.04, "hole_mass_mₑ": 1.6, "hole_masses_by_direction_mₑ": {"along c": 0.67, "along a": 3.3, "along b": 13}, "hole_density_of_states_mass_mₑ": 4.9, "effective_density_of_valence_states_at_300_K_per_cm3": 2.7e+20, "valence_top_at": "zone-boundary point k = (0, 0, 1)", "distance_to_the_next_valence_band_eV": 0.03}, "structure": {"cell": {"a": 4.497, "b": 8.27, "c": 17.1}, "sites": [["Ac", "4g", 0, 0.2378, 0], ["Ac", "4i", 0, 0, 0.2871], ["Se", "2c", 0.5, 0.5, 0], ["S", "2b", 0, 0.5, 0.5], ["S", "8l", 0, 0.2719, 0.1683]], "relaxed_in": "r²SCAN+rVV10", "starting_structure": "a calculated one from the Alexandria database"}, "ground_state": {"method": "r²SCAN+rVV10", "program": "dft", "energy_above_hull_meV_per_atom": 112, "magnetic_order": "none"}, "run_times": {"this_property": ["r²SCAN+rVV10 single point with band energies, 5 runs (10 atoms, 45 k-points): from 18 s (bands at 40 k-points) to 59 s (bands at 320 k-points) on 16 vCPUs (Intel Xeon), summing to 3.5 min.", "r²SCAN+rVV10 single point with band energies (10 atoms, 45 k-points, bands at 16 k-points): 31 s on 4 vCPUs (Intel Xeon).", "BoltzTraP2, band interpolation and Boltzmann transport (10 atoms, 5 bands, 510 irreducible k-points): 18 s on 4 vCPUs (Intel Xeon).", "Together these used 59 vCPU-minutes."]}}